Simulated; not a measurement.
{"formula": "Na3Ca4(PO4)3(TeO3)", "space_group": "P6_3", "property": "elastic stiffness", "method": {"name": "r²SCAN, from the stresses under small strains with the atoms relaxed, at 0 K", "program": "dft", "known_error": "In our tests of r²SCAN on semiconductors and insulators without moments, the bulk modulus was typically 6% from the measured one (167 crystals), and the shear modulus 4%, mostly too high (57)."}, "notes": ["The values leave out spin–orbit coupling.", "The remaining notes are on the crystal's structure and ground state.", "The gap in r²SCAN is typically 20 to 30% too narrow, by our tests."], "caution": "Some of these results are doubtful; see the notes after them.", "structure": {"cell": {"a": 10.698, "c": 6.917}, "sites": [["Na", "6c", 0.1589, 0.3392, 0], ["Ca", "2a", 0, 0, 0.2679], ["Ca", "6c", 0.056, 0.5403, 0.7288], ["P", "6c", 0.1662, 0.8198, 0.4891], ["Te", "2b", "1/3", "2/3", 0.1727], ["O", "6c", 0.0598, 0.6634, 0.4302], ["O", "6c", 0.08, 0.9007, 0.5229], ["O", "6c", 0.0981, 0.3766, 0.3315], ["O", "6c", 0.161, 0.6157, 0.0404], ["O", "6c", 0.1903, 0.4261, 0.6788]], "relaxed_in": "r²SCAN", "starting_structure": "a calculated one from the Materials Cloud three-dimensional crystals database, as copied in the data set Massive Atomic Diversity"}, "values": {"bulk_modulus_GPa": null, "shear_modulus_GPa": null, "young_modulus_GPa": null, "poisson_ratio": null, "elastically_stable": null, "elastic_constants_GPa": null, "density_g_per_cm3": 3.34}, "ground_state": {"method": "r²SCAN", "program": "dft", "energy_above_hull_meV_per_atom": 0, "magnetic_order": "none"}, "notes_on_the_results": {"notes": ["A strain of about 1% moves atoms by up to 0.21 Å, too far for the stresses to be taken as linear in it, so there are no reliable elastic constants. The crystal is very soft along that motion, or unstable. Atoms of the site O2, counting that element's sites in the structure's order, move furthest, one of them roughly along [110], under the strain ε₁ = −0.2%, ε₂ = −0.8%, ε₄ = −0.8%, ε₅ = −1.3%, ε₆ = +0.9% (x along a and y in the plane of a and b).", "A linear fit to the stresses all the same gives, in GPa, C₁₁ = 138, C₁₂ = 48.3, C₁₃ = 35.5, C₃₃ = 104, C₄₄ = 47.1 (atoms relaxed under strains of about 1%, x along a and y in the plane of a and b). Hill's mean of those gives a bulk modulus of 67.7 GPa and a shear modulus of 45.0 GPa. These numbers may be far off, and don't count as results."]}, "run_times": {"this_property": ["r²SCAN relaxation in a fixed cell for the elastic constants, 2 runs (52 atoms, 45 k-points, 6 steps): 2.3 to 5.0 min each on 4 vCPUs (Intel Xeon 6975P-C).", "r²SCAN relaxation in a fixed cell for the elastic constants, 2 runs (52 atoms, 45 k-points): 3.7 min (9 steps) and 4.2 min (7 steps) on 16 vCPUs (AMD EPYC).", "Together these used 2.6 vCPU-hours."]}}